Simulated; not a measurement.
{"formula": "K4(O2)3", "space_group": "Cc", "property": "relaxed structure and formation energy", "method": {"name": "r²SCAN", "program": "dft", "known_error": "On oxides and halides in our tests, it missed measured formation enthalpies by 0.07 eV per atom and volumes by 1% on average. Its competing phases and elements may have used any of our builds. Put on one zero, their energies agreed within 0.13 meV per atom in nine of ten, but about one magnetic run in fifty ended in another state."}, "notes": ["A learned potential took the relaxation's first steps, and DFT finished it. No distortion of lower symmetry was looked for, except any that an order of spins or orbitals brings, so the crystal may be unstable against one.", "The hull is built from a list of measured and predicted phases of these elements, in the same method. Most of those were relaxed by a learned potential and then loosely by DFT, which in a few left the potential's cell as it was.", "The formula unit of a net moment is K₂O₃.", "A label such as K1 counts that element's sites, in the structure's order.", "The formation energy is relative to bcc K and O₂ molecules.", "r²SCAN can give a metal moments that are too large, or that the real one lacks, and can choose the wrong order."], "caution": "Some of these results are doubtful; see the notes after them.", "structure": {"cell": {"a": 8.799, "b": 12.136, "c": 7.462, "beta": 122.61}, "sites": [["K", "4a", 0, 0.0006, 0], ["K", "4a", 0.0478, 0.446, 0.8857], ["K", "4a", 0.1421, 0.2497, 0.2805], ["K", "4a", 0.3096, 0.1978, 0.8959], ["O", "4a", 0.1606, 0.3651, 0.6199], ["O", "4a", 0.2602, 0.0309, 0.4153], ["O", "4a", 0.3316, 0.3624, 0.6558], ["O", "4a", 0.3644, 0.3569, 0.1786], ["O", "4a", 0.3656, 0.1024, 0.5834], ["O", "4a", 0.4758, 0.2844, 0.3403]], "relaxed_in": "r²SCAN", "before_relaxation": {"source": "a calculated one, made by putting other elements into a structure from the Materials Project or the Crystallography Open Database and relaxing it with the learned potential PET-OMat", "space_group": "I-43d", "cell": {"a": 8.918}, "sites": [["K", "16c", 0.0518, 0.0518, 0.0518], ["O", "24d", 0.2961, 0, 0.25]]}}, "values": {"formation_energy_eV_per_atom": -1.044, "energy_above_hull_meV_per_atom": 0, "cohesive_energy_eV_per_atom": 3.09, "band_gap_eV": 0.0, "states_at_fermi_level_per_eV_per_atom": 0.43, "unenhanced_sommerfeld_coefficient_mJ_per_K2_per_mol_of_atoms": 1.0, "density_g_per_cm3": 2.5, "volume_Å3_per_atom": 16.78, "magnetic_order": "ferromagnetic", "kind_of_order_is_decided_in_this_method": false, "net_moment_μB_per_formula_unit": 1.0, "dimensions_of_bonding": 3, "is_polar": true, "nearest_neighbours_Å": {"O–O": 1.38, "K–O": 2.66}, "neighbours": {"K1 and K2": "7 O at 2.66 to 2.86 Å [2 more O at 3.18 to 3.25 Å]", "K3": "9 O at 2.72 to 2.83 Å", "K4": "8 O at 2.68 to 3.00 Å [1 more O at 3.40 Å]", "O1, O2, O3, O4 and O5": "1 O at 1.38 to 1.39 Å and 5 K at 2.66 to 2.87 Å", "O6": "1 O at 1.38 Å and 6 K at 2.74 to 3.00 Å"}, "shortest_distances_of_other_pairs_Å": {"K–K": 3.5}, "lowest_mixture_of_other_formulas": [{"formula": "KO2", "space_group": "Immm", "share_of_atoms": 0.6, "formation_energy_eV_per_atom": -0.945, "structure_is_by_analogy": true}, {"formula": "K2O2", "space_group": "Cmce", "share_of_atoms": 0.4, "formation_energy_eV_per_atom": -1.18, "structure_is_from": "the Materials Project"}], "energy_above_that_mixture_meV_per_atom": -5}, "measured": ["Measured on K2O3 (phase not stated): formation enthalpy -523 kJ/mol (298.15 K).", "Measured on K2O3 (phase not stated): formation enthalpy -523 kJ/mol (single crystal, 298 K).", "Measured on K2O3 (phase not stated): formation enthalpy -523 kJ/mol, or -1.08 eV/atom (298.15 K)."], "notes_on_the_results": {"notes": ["The states at the Fermi level are averaged over about 0.1 eV. Its bands overlap so little that this average may be what gives it most of them, so they and the Sommerfeld coefficient are only rough.", "The crystal's relaxation began in space group I-43d with 20 atoms in the primitive cell, and didn't keep that symmetry.", "Another structure of this formula, one built by analogy with a form of Rb₂O₃, in space group R3c, lies 1 meV per atom above the crystal, which counts as a tie, and has nearly the same volume.", "The magnetic order is undecided, since the lowest states are too close to rank with confidence.", "Any gap is under 0.05 eV, as the valence and conduction bands touch or nearly do. They are at most 0.02 eV apart. The crystal's O₂ or O₃ groups have unpaired electrons, which r²SCAN spreads into a band. The superoxides of K, Rb and Cs are really insulators (Kováčik et al., 2012, arXiv:1206.1423), and this crystal may well be one too."]}, "run_times": {"relaxation_and_ground_state": ["r²SCAN single point, 11 runs: from 7 s (20 atoms, 4×4×4 k-mesh, light settings) to 5.5 min (20 atoms, 256 k-points, spin-polarised) on 4 vCPUs, summing to 11 min.", "r²SCAN single point, 9 runs (spin-polarised): from 14 s (40 atoms, 32 k-points, light settings) to 2.5 min (40 atoms, 128 k-points) on 16 vCPUs (AMD EPYC), summing to 8.5 min.", "r²SCAN single point, 2 runs (spin-polarised): 5 s (20 atoms, 256 k-points) and 6 s (40 atoms, 60 k-points) on one H100 GPU.", "r²SCAN relaxation (20 atoms, 5×5×5 k-mesh, spin-polarised, 5 steps): 50 s on 4 vCPUs (Intel Xeon Platinum 8488C).", "r²SCAN relaxation, 5 runs (spin-polarised): from 59 s (20 atoms, 256 k-points, 2 steps) to 4.0 min (40 atoms, 75 k-points, 15 steps) on 16 vCPUs, summing to 11 min.", "r²SCAN single point with band energies (20 atoms, 256 k-points, bands at 221 k-points, spin-polarised): 7 s on one H100 GPU.", "r²SCAN single point with band energies (20 atoms, 256 k-points, bands at 10 k-points, spin-polarised): 4.3 min on 4 vCPUs (Intel Xeon 6975P-C).", "Together these used 6.2 vCPU-hours and 17 s of an H100."]}}